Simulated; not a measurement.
{"formula": "Li2BeCl4", "space_group": "Pnma", "property": "electric field gradients and quadrupole couplings", "method": {"name": "r²SCAN", "program": "dft", "known_error": "In our tests on 74 crystals, 83 quadrupole couplings of various elements lay typically 10% from the measured ones, and within 25% four times in five, though small ones can be far off."}, "notes": ["The gradients are for atoms at rest. Vzz is the tensor's principal value of largest size. A coupling is the size of eQVzz/h, for the isotope's tabulated quadrupole moment Q (Stone, IAEA, INDC(NDS)-0833, 2021). A site's number counts its element's sites in the structure's order.", "The remaining notes are on the crystal's structure and ground state.", "The gap of a halide in r²SCAN is typically 25 to 35% too narrow, by our tests."], "caution": "Some of these results are doubtful; see the notes after them.", "structure": {"cell": {"a": 12.469, "b": 7.301, "c": 5.792}, "sites": [["Li", "4a", 0, 0, 0], ["Li", "4c", 0.2317, 0.25, 0.4904], ["Be", "4c", 0.4114, 0.25, 0.8967], ["Cl", "4c", 0.0633, 0.25, 0.7389], ["Cl", "4c", 0.4096, 0.25, 0.2426], ["Cl", "8d", 0.1633, 0.5269, 0.2571]], "relaxed_in": "r²SCAN", "starting_structure": "a calculated one from the Materials Cloud three-dimensional crystals database, as copied in the data set Massive Atomic Diversity"}, "values": {"sites": {"Li1": {"Vzz_1e21_V_per_m2": 0.042, "asymmetry": 0.35, "isotope": "7Li", "quadrupole_coupling_size_MHz": 0.041, "highest_NQR_line_MHz": 0.021}, "Li2": {"Vzz_1e21_V_per_m2": -0.026, "asymmetry": 0.81, "isotope": "7Li", "quadrupole_coupling_size_MHz": 0.025, "highest_NQR_line_MHz": 0.014}, "Be": {"Vzz_1e21_V_per_m2": -0.071, "asymmetry": 0.46, "isotope": "9Be", "quadrupole_coupling_size_MHz": 0.091, "highest_NQR_line_MHz": 0.047}, "Cl1": {"Vzz_1e21_V_per_m2": 7.5, "asymmetry": 0.37, "Vzz_axis": "towards a neighbouring Be", "isotope": "35Cl", "quadrupole_coupling_size_MHz": 14.8, "highest_NQR_line_MHz": 7.58}, "Cl2": {"Vzz_1e21_V_per_m2": 9.56, "asymmetry": 0.14, "Vzz_axis": "along c (towards a neighbouring Be)", "isotope": "35Cl", "quadrupole_coupling_size_MHz": 18.9, "highest_NQR_line_MHz": 9.47}, "Cl3": {"Vzz_1e21_V_per_m2": 7.73, "asymmetry": 0.17, "Vzz_axis": "towards a neighbouring Be", "isotope": "35Cl", "quadrupole_coupling_size_MHz": 15.3, "highest_NQR_line_MHz": 7.67}}}, "ground_state": {"method": "r²SCAN", "program": "dft", "energy_above_hull_meV_per_atom": 0, "magnetic_order": "none"}, "notes_on_the_results": {"notes": ["By Löwdin's projections, Cl1's p orbital along the axis of Vzz holds 1.73 electrons, and the two across it 1.91 each on average; Cl2's p orbital along the axis of Vzz holds 1.71 electrons, and the two across it 1.91 each on average; Cl3's p orbital along the axis of Vzz holds 1.73 electrons, and the two across it 1.91 each on average. These counts move charge from anions to cations, so they compare only between sites with like neighbours, and to about 0.03 electron. In our tests an imbalance of under 0.2 electron followed the gradient poorly.", "Where the asymmetry is near 1, Vzz's sign and axis say little."]}, "run_times": {"this_property": ["r²SCAN single point with electric field gradients (28 atoms, 105 k-points): 8 s on 16 vCPUs (AMD EPYC).", "r²SCAN single point (28 atoms, 105 k-points): 10 s on 16 vCPUs (AMD EPYC).", "Together these used 4.8 vCPU-minutes."]}}